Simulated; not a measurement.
{"formula": "RbAc2CoO5", "space_group": "P4/mbm", "property": "magnetic ground state among collinear orders", "method": {"name": "r²SCAN+U (U = 2.3 eV on Co)", "program": "dft", "known_error": "On oxides and halides with a U in our tests, it told rightly whether a magnet has a net moment or is an antiferromagnet in 158 of 184, missed measured ordered moments by 0.3 μB on average, and gave an order to 10 of 11 that really have none."}, "notes": ["The moments are spins alone, and a site's is that within a sphere whose radius is about 0.4 of its atom's shortest bond.", "The values with spin–orbit coupling rest on a further run, with no atom moved and the spins started along c. All the others leave it out.", "In our tests on oxides, the gap in r²SCAN with a U missed measured ones by 0.5 eV on average, and was about as often too wide as too narrow.", "With spin–orbit coupling a gap in r²SCAN+U is usually too narrow, so it needn't be nearer the real one than the gap without."], "caution": "Some of these results are doubtful; see the notes after them.", "values": {"magnetic_order": "ferromagnetic", "kind_of_order_is_decided_in_this_method": false, "net_moment_μB_per_formula_unit": 2.0, "magnetisation_T": 0.16, "site_moments_μB": {"Co": 1.74}, "with_spin_orbit": {"sizes_of_spin_moments_μB": {"Co": 1.74}, "net_spin_moment_μB_per_formula_unit": 2.0}, "without_it_on_the_same_k_points": {"sizes_of_spin_moments_μB": {"Co": 1.74}, "net_spin_moment_μB_per_formula_unit": 2.0}, "list_of_orders": [{"order": "spins opposed in none of the Co–Co pairs at 5.06 Å, all at 5.81 Å and none at 7.16 Å", "energy_meV_per_magnetic_atom": -0.1}, {"order": "parallel spins", "energy_meV_per_magnetic_atom": 0}, {"order": "spins opposed in half of the Co–Co pairs at 5.06 Å, all at 5.81 Å and half at 7.16 Å", "energy_meV_per_magnetic_atom": 0.0}, {"order": "spins opposed in half of the Co–Co pairs at 5.06 Å, all at 5.81 Å and all at 7.16 Å", "energy_meV_per_magnetic_atom": 0.0}, {"order": "spins opposed in all of the Co–Co pairs at 5.06 Å, all at 5.81 Å and none at 7.16 Å", "energy_meV_per_magnetic_atom": 0.2}]}, "structure": {"cell": {"a": 7.162, "c": 5.808}, "sites": [["Rb", "2a", 0, 0, 0], ["Co", "2d", 0, 0.5, 0], ["Ac", "4h", 0.1818, 0.6818, 0.5], ["O", "2b", 0, 0, 0.5], ["O", "8k", 0.3755, 0.8755, 0.2317]], "relaxed_in": "r²SCAN+U (U = 2.3 eV on Co)", "starting_structure": "a calculated one from the Alexandria database"}, "ground_state": {"method": "r²SCAN+U", "program": "dft", "energy_above_hull_meV_per_atom": 25}, "notes_on_the_results": {"notes": ["By their coarse meshes of k-points, the list's energies can be several meV off.", "The lowest orders that were compared lie within 1 meV per magnetic atom of each other, so in this method the crystal would order only below about 10 K, if at all, unless other pairs of spins couple more strongly.", "The magnetic order is undecided, since the lowest states are too close to rank with confidence. One of them has opposed spins and no net moment, and the values are for another.", "No state is clearly lower than this one, of those found from 14 collinear starts. The list's distances and energies, per Co, are from rougher runs with fewer k-points, on the structure relaxed from parallel spins. With the full k-points, and relaxed only where that promised a gain, the best other state lies 0.1 meV per Co lower. That is so slight that parallel spins are shown by convention. The list leaves out further states, from 0.0 up.", "The electrons with a U may settle in several states, and this is the lowest that a search found in this cell. The orbitals with a U have less symmetry than the starting structure, and the atoms were free to follow. A run that starts from free atoms' orbitals, with high parallel spins, ends instead in another insulating state with moments of 2.9 μB. That lies 96 meV per atom above the lowest state that a search of the orbitals finds, with both on a starting guess that a learned potential had relaxed and DFT hadn't."]}}